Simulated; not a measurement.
{"formula": "Y2CuInS4", "space_group": "Cmcm", "property": "band gap under pressure", "method": {"name": "r²SCAN, from cells of slightly less and more volume with the shape and atoms relaxed, at 0 K", "program": "dft", "known_error": "In our tests of r²SCAN on nine mostly stiff crystals without moments, the gap's dE/d ln V was on average 1.0 eV from the measured one and its dE/dP 7 meV per GPa, though a soft crystal's error per GPa can be many times that."}, "notes": ["The remaining notes are on the crystal's structure and ground state.", "r²SCAN puts Cu's and Ag's filled d levels too high, so such a compound's gap is typically 0.6 to 1.1 eV too narrow, and can close."], "values": {"gap_slope_with_pressure_meV_per_GPa": -79.7, "gap_slope_with_log_volume_eV": 4.57, "least_direct_gap_slope_with_log_volume_eV": 4.08, "hydrostatic_bulk_modulus_GPa": 57.3}, "structure": {"cell": {"a": 3.938, "b": 13.496, "c": 13.704}, "sites": [["Y", "8f", 0, 0.3655, 0.0621], ["Cu", "4c", 0, 0.8344, 0.25], ["In", "4c", 0, 0.1043, 0.25], ["S", "4a", 0, 0, 0], ["S", "4c", 0, 0.4297, 0.25], ["S", "8f", 0, 0.2631, 0.6112]], "relaxed_in": "r²SCAN", "starting_structure": "a calculated one from the Alexandria database"}, "ground_state": {"method": "r²SCAN", "program": "dft", "energy_above_hull_meV_per_atom": 50, "band_gap_eV": 0.84, "magnetic_order": "none"}, "notes_on_the_results": {"notes": ["With 2% less and more volume (steps of 0.02 in ln V), and the shape and atoms relaxed, the pressure changes by +1.19 and −1.10 GPa, which is a bulk modulus of 57.3 GPa. Each 1% of volume changes a by 0.31%, b by 0.38% and c by 0.31%.", "The r²SCAN gap changes by −95 meV when squeezed and by +88 meV when stretched, so dE/d ln V is 4.57 eV and dE/dP is −79.7 meV per GPa.", "The least direct gap changes by −87 meV when squeezed and by +77 meV when stretched, so its dE/d ln V is 4.08 eV and its dE/dP is −71.3 meV per GPa."]}, "run_times": {"this_property": ["r²SCAN relaxation in a fixed cell, 6 runs (16 atoms, 180 k-points): from 14 s (1 step) to 28 s (5 steps) on 16 vCPUs (AMD EPYC), summing to 2.1 min.", "r²SCAN single point with band energies, 3 runs (16 atoms, 80 k-points, bands at 32 k-points): 9 to 13 s each on 16 vCPUs (AMD EPYC), summing to 31 s.", "Together these used 42 vCPU-minutes."]}}